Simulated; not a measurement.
{"formula": "NaBeB3O6", "space_group": "Pna2_1", "property": "surface energy and band edges", "of": {"face": "(0 1 0)", "termination": "O, with Be at 0.59 Å beneath it as cut"}, "method": {"name": "r²SCAN on a slab, with HSE06 for the band edges that are marked so", "program": "dft", "known_error": "In our tests on ten faces, ionisation energies were on average 0.4 eV off in HSE06 and 0.8 in r²SCAN, and up to 1.1 and 1.7 too low (MgO), and seven faces' affinities 0.3 and 0.4 eV off on average, and up to 0.9 and 1.2; the surface energy is untested."}, "notes": ["The band edges are the crystal's own, and leave out the face's states in the gap.", "The cut isn't flat, but goes round some atoms.", "The cut breaks 15.0 Na–O (2.33 to 3.14 Å) and 10.0 Be–O (1.61 to 1.66 Å) bonds per nm², for the two new faces together.", "The slab is bare and stoichiometric. A learned potential (PET-OMat) chose its cut and starting positions, from which r²SCAN relaxed it, with its middle held. A reconstruction may have been missed.", "The remaining notes are on the crystal's structure and ground state.", "The gap in r²SCAN is typically 20 to 30% too narrow, by our tests."], "caution": "Some of these results are doubtful; see the notes after them.", "structure": {"cell": {"a": 9.2, "b": 11.881, "c": 4.335}, "sites": [["Na", "4a", 0.1744, 0.1121, 0], ["Be", "4a", 0.0911, 0.5436, 0.0622], ["B", "4a", 0.0683, 0.7574, 0.1091], ["B", "4a", 0.083, 0.3356, 0.2274], ["B", "4a", 0.2222, 0.8976, 0.3869], ["O", "4a", 0.029, 0.2392, 0.3617], ["O", "4a", 0.0382, 0.4409, 0.2978], ["O", "4a", 0.1039, 0.8651, 0.2105], ["O", "4a", 0.1134, 0.6612, 0.2321], ["O", "4a", 0.1948, 0.3131, 0.0238], ["O", "4a", 0.2442, 0.506, 0.9164]], "relaxed_in": "r²SCAN", "starting_structure": "a measured one from the Crystallography Open Database", "slab": {"atoms": 88, "thickness_A": 23.8, "surface_cell": {"a": 4.33, "b": 9.2, "gamma": 90.0}}}, "values": {"surface_energy_J_per_m2": 1.1, "ionisation_energy_eV": 7.65, "electron_affinity_eV": 1.59, "ionisation_energy_hse06_eV": 8.49, "electron_affinity_hse06_eV": 1.31, "gap_at_face_eV": 5.15, "filled_surface_states_above_valence_top_eV": 0.91, "tensile_surface_stress_averaged_over_directions_N_per_m": -1.2, "outer_atoms_move_out_from_slab_middle_A": {"O": -0.5}}, "ground_state": {"method": "r²SCAN", "program": "dft", "energy_above_hull_meV_per_atom": 9, "magnetic_order": "none"}, "notes_on_the_results": {"notes": ["Relaxing moves O atoms by up to 1.6 Å, so the values are of a face that has rearranged, and may no longer end as it was cut.", "The gap is wider than any in our tests, so the band edges may be off by more than in those."]}, "run_times": {"this_property": ["The learned potential PET-OMat, first guess at the structure, which DFT may not use (44 atoms): 22 s on 4 vCPUs (AMD EPYC).", "The learned potential PET-OMat, screening and relaxations of candidate slabs, 6 runs: from 9 s (at most 128 atoms) to 24 min (at most 200 atoms, 10 faces) on 16 vCPUs (AMD EPYC), summing to 61 min.", "r²SCAN single point, 13 runs: from 9 s (44 atoms, 40 k-points) to 6.5 min (264 atoms, 25 k-points, cell with vacuum) on 16 vCPUs (AMD EPYC), summing to 21 min.", "r²SCAN single point, 3 runs (44 atoms): from 25 s (6 k-points, cell with vacuum) to 67 s (36 k-points) on 4 vCPUs, summing to 2.5 min.", "r²SCAN relaxation in a fixed cell, 4 runs (8 k-points, cell with vacuum): from 22 s (44 atoms, 8 steps) to 2.0 min (132 atoms, 12 steps) on 16 vCPUs (AMD EPYC), summing to 3.6 min.", "r²SCAN single point with band energies, 2 runs (bands at 21 k-points, cell with vacuum): 44 s (88 atoms, 15 k-points) and 1.8 min (132 atoms, 10 k-points) on 16 vCPUs (AMD EPYC).", "r²SCAN single point with band energies, 2 runs (44 atoms, bands at 1 k-point): 19 s (12 k-points) and 24 s (20 k-points) on 4 vCPUs (AMD EPYC).", "HSE06 single point with band energies (44 atoms, 12 k-points, bands at 1 k-point): 30 s on 16 vCPUs (AMD EPYC).", "HSE06 single point, 2 runs (cell with vacuum): 43 s (44 atoms, 6 k-points) and 53 s (88 atoms, 3 k-points) on 16 vCPUs (AMD EPYC).", "Together these used 24 vCPU-hours.", "These runs were for 4 cuts of its faces together."]}}